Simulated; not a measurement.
{"formula": "AgB3O5", "space_group": "Pna2_1", "property": "large polarons", "method": {"name": "r²SCAN, by Fröhlich's model and Feynman's solution of it, from the band masses, the Born charges and the vibrations at Γ", "program": "dft", "known_error": "In our tests on six simple semiconductors and halides, the electrons' coupling lay within 20% of the value that follows from measurements in five (listed by Devreese, arXiv:cond-mat/0004497) and was half of it in CuCl (whose measured phonon we took from memory), and holes, edges of d or f bands and compounds of Pb, Bi or Po weren't tested."}, "notes": ["Masses are in electron masses, at the polar phonons' energy from each band edge, and α is the Fröhlich coupling. The model leaves out short-range forces, which can trap a carrier whatever its α.", "Here k is in the reciprocal vectors of the cell that is given.", "The remaining notes are on the crystal's structure and ground state.", "r²SCAN puts Cu's and Ag's filled d levels too high, so such a compound's gap is typically 0.8 to 1.5 eV too narrow, and can close."], "structure": {"cell": {"a": 10.349, "b": 8.317, "c": 3.874}, "sites": [["Ag", "4a", 0.0776, 0.0877, 0], ["B", "4a", 0.028, 0.3981, 0.4226], ["B", "4a", 0.1636, 0.7447, 0.1554], ["B", "4a", 0.1861, 0.4584, 0.9647], ["O", "4a", 0.035, 0.7448, 0.0617], ["O", "4a", 0.0727, 0.5072, 0.7214], ["O", "4a", 0.1324, 0.3518, 0.2137], ["O", "4a", 0.2058, 0.8882, 0.2849], ["O", "4a", 0.2352, 0.6095, 0.1166]], "relaxed_in": "r²SCAN", "starting_structure": "a calculated one from the Materials Project"}, "values": {"electron_frohlich_coupling": 2.73, "electron_polaron_binding_meV": 183, "electron_polaron_mass_m_e": 1.6, "hole_frohlich_coupling": 11.5, "hole_polaron_binding_meV": null, "hole_polaron_mass_m_e": null, "mean_longitudinal_polar_phonon_meV": 64}, "ground_state": {"method": "r²SCAN", "program": "dft", "energy_above_hull_meV_per_atom": 7, "magnetic_order": "none"}, "notes_on_the_results": {"notes": ["ε∞ is 3.27 and ε₀ is 7.47, and 1/ε∞ − 1/ε₀, as a mean over directions, is 0.172. The longitudinal polar modes that screen most lie between 12 and 178 meV. One mean stands for them only roughly.", "Electrons, at Γ: the conductivity mass is 0.91, and α uses ⟨√m⟩² = 0.92. Summed over the polar modes, α is 2.73, and with a mean phonon of 65 meV the length √(ħ/2mω) is 8.0 Å. The polaron is bound by 183 meV, and its mass is 1.6.", "Holes, at a point near k = (0.5, 0.38, 0.45): the conductivity mass is 10, and α uses ⟨√m⟩² = 16, over 2 bands. Summed over the polar modes, α is 11.49, and with a mean phonon of 65 meV the length √(ħ/2mω) is 1.9 Å. The polaron is bound by 1090 meV, and its mass is 4700. With the band's anisotropy, the coupling is taken to add to the polaron's mass as α = 13.29 would in a round band. The bands' mixing, which is left out, would make the polaron heavier. By direction and band, the masses run from about 5.0 to 260 or more, so one mass stands for them only roughly. The polaron's binding and mass count as no value, since so strongly coupled a carrier may well trap itself and hop, which a large polaron's model doesn't describe. Another valley at Γ, 0.10 eV further from the gap, is left out.", "The remaining notes are on the crystal's structure and ground state.", "The crystal lies 7 meV per atom above another structure of this formula, one built by analogy with a form of LiB₃O₅, in space group Pna2_1 too but 11% larger in volume."]}, "run_times": {"this_property": ["r²SCAN DFPT Γ-point phonons, permittivity and Born charges with their ground state (36 atoms, 60 k-points, further k-points of its own for the field's response): 3.3 min on 16 vCPUs (AMD EPYC).", "r²SCAN single point with band energies, 2 runs (36 atoms, 36 k-points): 21 s (bands at 56 k-points) and 68 s (bands at 204 k-points) on 16 vCPUs (AMD EPYC).", "r²SCAN single point with band energies, 3 runs (36 atoms, 36 k-points): from 21 s (bands at 1 k-point) to 23 s (bands at 4 k-points) on 4 vCPUs (AMD EPYC), summing to 66 s.", "Together these used 81 vCPU-minutes."]}}